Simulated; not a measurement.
{"material": "amorphous SiO₂/largely crystalline HfO₂ with an oxide layer of Tm, at 3.6×10¹⁴ cations/cm²", "family": "thinner and thicker dipole layers between amorphous silica and largely crystalline hafnia", "design": {"dopant": "Tm", "codopant": null, "share": 50, "cations": 4}, "added_cations_1e14_per_cm2": {"Tm": 3.63}, "method": "Learned potentials made this structure. NEP89 quenched the two films, and PET-MAD relaxed them, and then, with every mass set to 25 u, melted the middle of the stack at 5000 K, held it at 3200 K for 4.5 ps, cooled it to 1400 K in 9 ps and then to 100 K, and relaxed it. r²SCAN in our DFT code at 500 eV (PAW, Γ point, dipole correction) then relaxed it for up to 12 steps, towards 0.12 eV/Å. Atoms tagged 0 stayed where the potentials put them, and those tagged 2 moved as one body. The undoped stacks' and crystalline oxides' values were calculated beforehand in our DFT code, with the same PAW files. A threshold shift is the vacuum step of a blank, which is the same stack with a layer of HfO₂, less this stack's. The learned potential is poor for open 4f shells, so it melted Lu in place of Tm, and only the DFT relaxation tells the two apart. There Tm is trivalent, with its 4f electrons held in the core, so their levels are left out of the gap. The blank's layer has as many cations as this one. What HSE06 adds to the blank is taken from a blank with eight. No cell was tested for whether bonds still join the silica to the hafnia.", "check_against_measurements": "At this dose the method failed its check. With La, Al and Y, mean shifts from the blank were 0.165 V off, where predicting no shift gives 0.166, though the three came out in the measured order. From the stack with no layer, which wasn't the check's zero, they were 0.05 V off. The measured values were interpolated or scaled from other doses, and the other elements and quantities are unchecked at this one. No measured shift was compared for Tm.", "limits": "There is no silicon channel, gate metal or fixed charge, and the layer was put at the interface by hand. The potentials have no explicit long-range electrostatics. PET-MAD's energies favour large dipoles more than r²SCAN's do, so it probably exaggerates differences between layers. The slab's free faces can set its gap. The melt's height is fixed by an assumed volume for each oxide, which the added thickness mostly repeats.", "note": "This is one small glass. Its step scatters from glass to glass by 0.6 to 1.2 V, depending on the layer, so only the mean of many is a prediction. A state's shares are as our DFT code divides it among the atoms, and another division would give other shares.", "caution": "Some of these results are doubtful; see the notes after them.", "zero_of_the_shifts": "The blank only adds HfO₂ to HfO₂, which should shift nothing, yet its vacuum step lies 0.21 ± 0.05 V from that of the stack with no layer, for an unknown cause. So the zero of these shifts is unsure by about that much, and those from the blank were mostly more negative than the measured ones. This layer's mean shift is negative from the blank and positive from the stack with no layer, so the calculation doesn't show which way it moves a threshold.", "threshold_shift_of_all_cells_V": {"mean": -0.012, "standard_error": 0.068, "cells": 128, "mean_from_the_stack_with_no_layer": 0.201}, "r2SCAN": {"vacuum_step_hafnia_less_silica_eV": -1.879, "slab_gap_eV": 3.716, "highest_filled_state_shares": {"O": 0.95, "Si": 0.03, "Hf": 0.0, "Tm": 0.02}, "lowest_empty_state_shares": {"O": 0.39, "Si": 0.0, "Hf": 0.61, "Tm": 0.0}, "threshold_shift_V": -0.113, "largest_force_left_eV_per_angstrom": 0.107, "dopants": {"Tm": {"effective_coordination_number": 5.75, "oxygen_bond_angstrom": 2.222, "share_of_its_oxygens_on_Si": 0.52, "share_of_its_oxygens_on_Hf": 0.62}}, "Si_O_Si_bridges": 40, "oxygens_on_one_Si": 15, "O_O_bonds": 0}, "structure_from_the_learned_potentials": {"cell_angstrom": [10.5, 10.5, 28.0], "elements": "O O O Si O Si O Si O O O Si Si O Si O Si O O Si O O O Si Si O O O Si Si O Si O Si O Si O Si O Si O O Si O Si O O O O Si O O O O O O O O O O Si O Si O Si O O O O O Si O Hf Hf O Hf O O O O O O Hf O Hf Hf O Hf O Hf O O O O O Hf Hf Hf O O Hf O Hf O O O O Hf Hf O O O Hf O O O Hf O O Hf O O O Hf O O O O O O Hf O Hf O O O Hf O O Hf O O Hf O O O O O Tm Tm O Tm Tm O", "tags": "1110100110100011111010010000001110010101011001001011010100111100100011102221121221221211112211121112121211212121221211222122212121112122121212211111111111", "positions_angstrom": [[2.322, 5.517, 9.927], [5.689, 3.898, 12.18], [4.481, 0.407, 10.024], [3.048, 6.274, 8.68], [5.276, 5.628, 10.106], [3.704, 4.766, 6.215], [3.866, 1.414, 7.725], [2.37, 3.894, 12.744], [2.753, 7.842, 14.121], [5.513, 8.206, 5.6], [8.845, 5.246, 12.833], [8.765, 9.824, 6.533], [5.03, 0.634, 8.542], [2.208, 0.648, 5.776], [3.105, 9.441, 14.049], [7.288, 0.761, 11.906], [5.578, 7.062, 9.25], [9.763, 8.95, 13.884], [8.73, 1.6, 10.01], [8.962, 6.721, 6.724], [9.821, 3.856, 14.825], [8.94, 5.704, 8.004], [10.147, 10.12, 5.688], [5.0, 5.284, 11.692], [7.987, 1.631, 8.519], [7.657, 6.452, 5.753], [0.04, 3.918, 9.161], [5.44, 9.821, 7.65], [5.764, 9.775, 6.043], [8.961, 4.293, 8.8], [3.012, 2.471, 12.525], [6.688, 7.664, 11.786], [1.581, 1.3, 9.687], [3.611, 1.467, 6.125], [2.461, 5.691, 5.612], [8.726, 3.854, 13.647], [8.666, 0.412, 7.722], [8.745, 1.378, 11.634], [1.766, 6.825, 7.858], [1.418, 10.307, 9.272], [6.324, 6.992, 7.797], [8.223, 4.644, 10.229], [5.715, 3.467, 13.762], [6.371, 1.542, 8.592], [6.106, 6.777, 6.192], [10.002, 0.509, 12.244], [8.414, 3.063, 7.87], [5.112, 5.533, 5.789], [1.713, 10.178, 13.458], [1.471, 6.856, 6.25], [6.122, 8.128, 10.328], [1.824, 9.34, 10.42], [4.819, 0.511, 5.448], [5.703, 6.533, 12.444], [8.879, 8.308, 7.129], [3.496, 5.203, 12.438], [3.632, 4.993, 7.835], [3.628, 3.132, 5.802], [4.102, 9.852, 12.779], [1.161, 4.03, 11.667], [0.063, 10.308, 13.642], [8.13, 7.121, 11.348], [1.202, 9.896, 6.195], [1.726, 8.403, 5.715], [8.898, 5.723, 11.291], [1.096, 9.805, 7.799], [4.09, 7.516, 8.878], [7.354, 10.024, 5.716], [8.855, 2.741, 12.506], [1.97, 4.413, 14.274], [0.887, 4.829, 10.281], [10.402, 6.494, 5.982], [4.152, 9.309, 22.118], [9.409, 9.304, 22.13], [5.299, 0.556, 22.552], [2.804, 9.41, 18.4], [9.954, 2.737, 17.375], [0.372, 2.304, 20.733], [4.084, 0.353, 18.145], [5.624, 5.808, 20.733], [5.295, 4.059, 22.547], [1.619, 0.672, 18.842], [4.148, 5.805, 22.117], [8.155, 2.304, 20.547], [8.097, 9.249, 18.368], [1.49, 0.556, 21.015], [9.38, 0.335, 18.104], [0.254, 7.574, 17.29], [2.078, 4.086, 18.766], [8.367, 5.879, 18.436], [0.375, 9.306, 20.735], [8.15, 5.808, 20.546], [7.096, 2.166, 16.778], [9.503, 7.615, 18.836], [4.556, 2.677, 17.207], [1.484, 7.555, 21.011], [5.669, 7.294, 17.21], [3.037, 2.228, 18.309], [6.967, 7.446, 18.937], [2.858, 0.561, 22.491], [0.414, 0.828, 16.902], [0.052, 7.55, 22.545], [2.992, 5.88, 18.389], [5.294, 7.556, 22.548], [6.802, 8.731, 12.959], [7.002, 0.496, 18.936], [8.113, 0.556, 22.508], [3.381, 6.054, 14.678], [4.149, 2.305, 22.12], [7.412, 4.054, 18.761], [2.898, 5.802, 20.528], [3.854, 10.063, 15.342], [1.486, 4.054, 21.013], [2.903, 9.317, 20.53], [5.395, 1.923, 14.032], [5.63, 9.309, 20.738], [8.225, 2.104, 18.344], [4.794, 5.401, 17.834], [2.855, 4.057, 22.486], [9.406, 2.302, 22.13], [0.37, 5.803, 20.73], [1.328, 9.355, 16.978], [8.109, 7.556, 22.503], [6.74, 4.056, 21.029], [0.052, 4.053, 22.548], [6.926, 10.488, 14.844], [2.902, 2.304, 20.529], [4.83, 4.414, 14.749], [2.856, 7.558, 22.48], [6.578, 9.106, 16.958], [0.648, 4.057, 16.221], [9.163, 8.571, 16.62], [9.404, 5.802, 22.129], [10.097, 5.581, 17.252], [8.108, 4.055, 22.503], [8.158, 9.314, 20.547], [5.957, 0.168, 13.163], [0.056, 0.553, 22.55], [1.63, 7.482, 18.861], [6.744, 0.557, 21.032], [2.12, 5.908, 16.462], [5.629, 2.306, 20.739], [6.739, 7.557, 21.03], [4.925, 6.995, 15.446], [1.818, 2.344, 16.65], [7.256, 5.996, 16.786], [10.397, 0.711, 15.013], [4.018, 7.822, 18.218], [5.479, 0.664, 16.45], [6.079, 4.065, 16.652], [7.238, 3.783, 14.352], [7.969, 8.715, 14.85], [2.873, 0.647, 11.385], [10.372, 6.024, 10.722]]}, "structure_after_r2SCAN": {"cell_angstrom": [10.5, 10.5, 28.0], "elements": "O O O Si O Si O Si O O O Si Si O Si O Si O O Si O O O Si Si O O O Si Si O Si O Si O Si O Si O Si O O Si O Si O O O O Si O O O O O O O O O O Si O Si O Si O O O O O Si O Hf Hf O Hf O O O O O O Hf O Hf Hf O Hf O Hf O O O O O Hf Hf Hf O O Hf O Hf O O O O Hf Hf O O O Hf O O O Hf O O Hf O O O Hf O O O O O O Hf O Hf O O O Hf O O Hf O O Hf O O O O O Tm Tm O Tm Tm O", "tags": "1110100110100011111010010000001110010101011001001011010100111100100011102221121221221211112211121112121211212121221211222122212121112122121212211111111111", "positions_angstrom": [[2.352, 5.496, 9.919], [5.79, 3.718, 11.971], [4.548, 0.361, 10.031], [3.048, 6.274, 8.68], [5.315, 5.546, 9.977], [3.704, 4.766, 6.215], [3.866, 1.414, 7.725], [2.478, 3.777, 12.614], [2.953, 7.714, 13.94], [5.513, 8.206, 5.6], [8.945, 5.177, 12.818], [8.765, 9.824, 6.533], [5.03, 0.634, 8.542], [2.208, 0.648, 5.776], [3.337, 9.302, 13.942], [7.593, 0.494, 11.773], [5.572, 7.026, 9.216], [9.963, 8.827, 13.518], [8.843, 1.617, 9.93], [8.962, 6.721, 6.724], [9.97, 3.659, 14.691], [8.94, 5.704, 8.004], [10.147, 10.12, 5.688], [5.101, 5.116, 11.533], [7.987, 1.631, 8.519], [7.657, 6.452, 5.753], [0.04, 3.918, 9.161], [5.44, 9.821, 7.65], [5.764, 9.775, 6.043], [8.961, 4.293, 8.8], [3.149, 2.37, 12.452], [6.741, 7.518, 11.727], [1.62, 1.244, 9.698], [3.611, 1.467, 6.125], [2.461, 5.691, 5.612], [8.866, 3.729, 13.537], [8.666, 0.412, 7.722], [8.968, 1.285, 11.51], [1.766, 6.825, 7.858], [1.431, 10.261, 9.272], [6.324, 6.992, 7.797], [8.252, 4.634, 10.242], [5.831, 3.296, 13.552], [6.371, 1.542, 8.592], [6.106, 6.777, 6.192], [10.315, 0.5, 12.052], [8.414, 3.063, 7.87], [5.112, 5.533, 5.789], [1.942, 10.067, 13.366], [1.471, 6.856, 6.25], [6.149, 8.042, 10.317], [1.86, 9.259, 10.377], [4.819, 0.511, 5.448], [5.825, 6.314, 12.341], [8.879, 8.308, 7.129], [3.606, 5.062, 12.285], [3.632, 4.993, 7.835], [3.628, 3.132, 5.802], [4.288, 9.75, 12.67], [1.239, 3.911, 11.587], [0.282, 10.185, 13.423], [8.224, 7.085, 11.328], [1.202, 9.896, 6.195], [1.726, 8.403, 5.715], [8.979, 5.684, 11.284], [1.096, 9.805, 7.799], [4.09, 7.516, 8.878], [7.354, 10.024, 5.716], [8.987, 2.646, 12.378], [2.105, 4.289, 14.138], [0.933, 4.784, 10.254], [10.402, 6.494, 5.982], [4.525, 9.096, 21.766], [9.782, 9.091, 21.778], [5.672, 0.343, 22.2], [3.187, 9.214, 18.017], [10.328, 2.517, 17.145], [0.745, 2.091, 20.381], [4.451, 0.18, 17.956], [5.997, 5.595, 20.38], [5.668, 3.846, 22.195], [1.973, 0.45, 18.502], [4.521, 5.592, 21.765], [8.528, 2.091, 20.195], [8.487, 9.024, 18.034], [1.863, 0.343, 20.663], [9.742, 0.125, 17.847], [0.635, 7.355, 16.962], [2.416, 3.89, 18.418], [8.716, 5.679, 18.092], [0.748, 9.093, 20.382], [8.523, 5.595, 20.194], [7.489, 1.986, 16.46], [9.875, 7.402, 18.51], [4.928, 2.459, 16.935], [1.857, 7.342, 20.659], [6.01, 7.084, 16.894], [3.371, 2.027, 17.976], [7.335, 7.235, 18.599], [3.231, 0.348, 22.138], [0.754, 0.606, 16.631], [0.425, 7.337, 22.193], [3.353, 5.695, 18.075], [5.667, 7.343, 22.196], [6.814, 8.544, 12.926], [7.332, 0.278, 18.556], [8.486, 0.343, 22.156], [3.62, 5.932, 14.446], [4.522, 2.092, 21.767], [7.753, 3.856, 18.426], [3.27, 5.59, 20.176], [4.095, 9.835, 15.277], [1.859, 3.841, 20.66], [3.276, 9.104, 20.178], [5.561, 1.753, 13.84], [6.003, 9.096, 20.386], [8.588, 1.9, 18.029], [5.144, 5.21, 17.518], [3.228, 3.844, 22.134], [9.779, 2.089, 21.777], [0.742, 5.59, 20.377], [1.663, 9.152, 16.641], [8.482, 7.344, 22.151], [7.113, 3.844, 20.677], [0.424, 3.84, 22.195], [7.217, 10.384, 14.61], [3.275, 2.091, 20.177], [4.971, 4.246, 14.542], [3.228, 7.345, 22.128], [6.955, 8.876, 16.636], [0.937, 3.842, 15.962], [9.539, 8.367, 16.301], [9.777, 5.589, 21.776], [10.427, 5.372, 16.951], [8.481, 3.842, 22.151], [8.531, 9.101, 20.195], [6.171, 0.032, 12.982], [0.429, 0.34, 22.198], [1.997, 7.301, 18.53], [7.117, 0.344, 20.68], [2.413, 5.822, 16.213], [6.002, 2.093, 20.387], [7.112, 7.344, 20.678], [5.189, 6.848, 15.163], [2.153, 2.116, 16.323], [7.6, 5.808, 16.442], [10.554, 0.537, 14.803], [4.399, 7.619, 17.951], [5.892, 0.468, 16.304], [6.433, 3.86, 16.354], [7.349, 3.631, 14.173], [8.228, 8.568, 14.61], [2.932, 0.53, 11.373], [10.458, 5.983, 10.752]]}, "notes_on_the_results": {"known_limit": "Where our DFT code holds a lanthanide's 4f shell in the core, it uses pslibrary's PAW files with an added f projector. That projector was set by agreement with VASP, so a repeat in VASP isn't wholly independent. "}, "run_times": ["melt and quench of 2 cells with the learned potential PET-MAD, 64 runs (154 atoms): 1,906 to 5,126 s each on 4 vCPUs (AMD EPYC, Intel Xeon).", "r²SCAN relaxation in our DFT code, 128 runs (154 atoms): 114 to 823 s each on 16 vCPUs (AMD EPYC, Intel Xeon).", "HSE06 single point in our DFT code, 4 runs (154 atoms): 477 to 564 s each on 16 vCPUs (AMD EPYC)."]}